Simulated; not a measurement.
{"formula": "CuMnO2", "space_group": "C2/m", "property": "Bader charges", "method": {"name": "r²SCAN+U (U = 1.7 eV on Mn), with Bader's analysis of the density", "program": "our DFT code", "known_error": "In our tests on over 100 crystals, our DFT code's and VASP's mean charges of an element differed by 0.01 e in the median, and by about 0.3 e at most, in perchlorates, where our DFT code's match a calculation with all the electrons."}, "notes": ["A Bader charge is not an oxidation state: in a salt it's usually smaller, and in an alloy it also counts how the atoms share the space.", "Our own script averages the atoms' charges, and gives any maximum of the density on a bond between two like atoms of a non-metal or metalloid to those atoms.", "The remaining notes are on the crystal's structure and ground state.", "In our tests on oxides, the gap in r²SCAN with a U missed measured ones by 0.5 eV on average, and was about as often too wide as too narrow.", "r²SCAN+U can choose the wrong magnetic order, or give one to a crystal that really has none."], "caution": "The crystal's structure or ground state is in some doubt; see the notes after the results.", "structure": {"cell": {"a": 5.617, "b": 2.895, "c": 5.87, "beta": 103.99}, "sites": [["Cu", "2a", 0, 0, 0], ["Mn", "2d", 0, 0.5, 0.5], ["O", "4i", 0.0937, 0, 0.3197]], "relaxed_in": "r²SCAN+U (U = 1.7 eV on Mn)", "starting_structure": "a calculated one from the Materials Project"}, "values": {"mean_charges_e": {"Cu": 0.62, "Mn": 1.81, "O": -1.21}, "mean_basin_volumes_Å3": {"Cu": 14.9, "Mn": 8.1, "O": 11.7}}, "ground_state": {"method": "r²SCAN+U", "program": "our DFT code", "energy_above_hull_meV_per_atom": 0, "magnetic_order": "antiferromagnetic"}, "notes_on_the_results": {"notes": ["The remaining notes are on the crystal's structure and ground state.", "In its magnetic order, a distortion strains the crystal by up to 0.3%, which is averaged out in the structure that is given."]}, "run_times": {"this_property": ["Our DFT code, r²SCAN+U single point with Bader charges (8 atoms, 420 k-points, spin-polarised): 23 s on 16 vCPUs (AMD EPYC)."]}}